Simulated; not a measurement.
{"formula": "Sr3ZnIrO6", "space_group": "C2/c", "property": "band gap", "method": {"name": "HSE06, without phonons or spin–orbit coupling", "program": "The DFT code (and the DFT code for the ground state's spin–orbit coupling)", "known_error": "In our one test on a magnet of a 4d or 5d metal HSE06's gap was about 2 eV wider than the measured one, and in 44 magnetic insulators of 3d metals it missed by 0.7 eV on average."}, "notes": ["HSE06 with spin–orbit coupling isn't set up here for magnets.", "Spin–orbit coupling, which is left out, may change this gap.", "An atomic sphere holds only a third to three quarters of a 4d or 5d ion's spin.", "Coordinates of k are in the reciprocal axes of the conventional cell.", "The remaining notes are on the crystal's structure and ground state.", "The ground state's two gaps alone don't show whether spin–orbit coupling has inverted the bands.", "The magnetic orders were compared without spin–orbit coupling, which is strong on Ir, and can change which is lowest.", "r²SCAN can choose the wrong magnetic order, or give one to a crystal that really has none."], "caution": "Some of these results are doubtful; see the notes after them.", "values": {"band_gap_eV": 1.41, "gap_type": "direct", "valence_top_at": "zone-boundary point k = (0, 1, 0)", "conduction_bottom_at": "zone-boundary point k = (0, 1, 0)", "least_direct_gap_eV": 1.41, "band_gap_with_spin_orbit_eV": null, "sizes_of_the_largest_moments_within_atomic_spheres_μB": {"Ir": 0.5}}, "measured": ["Measured on Sr3ZnIrO6 (R-3c): ordered moment 0.87 μB (for Ir, at 1.5 K, by neutron diffraction, on a powder).", "Measured on Sr3ZnIrO6 (rhombohedral A3BB'O6 chain structure, R-3c): ordered moment 0.87 μB (for Ir, 1.5 K, neutron powder diffraction refinement)."], "structure": {"cell": {"a": 9.487, "b": 9.603, "c": 6.589, "beta": 92.93}, "sites": [["Sr", "4e", 0, 0.1136, 0.25], ["Sr", "8f", 0.1803, 0.4316, 0.3852], ["Zn", "4e", 0, 0.7466, 0.25], ["Ir", "4c", 0.25, 0.25, 0], ["O", "8f", 0.0562, 0.3446, 0.0266], ["O", "8f", 0.1287, 0.0898, 0.9029], ["O", "8f", 0.2342, 0.3196, 0.7149]], "relaxed_in": "r²SCAN", "starting_structure": "a calculated one from the Materials Project"}, "ground_state": {"method": "r²SCAN", "program": "The DFT code, and the DFT code for spin–orbit coupling, in r²SCAN's locally collinear form", "energy_above_hull_meV_per_atom": 0, "band_gap_eV": 0.15, "band_gap_with_spin_orbit_eV": 0.33, "magnetic_order": "ferromagnetic"}, "notes_on_the_results": {"notes": ["Both edges belong to the minority spin.", "HSE06 can hold up moments and open a false gap in a compound of a 4d or 5d metal that is really a metal, as many ruthenates and molybdates are.", "The remaining notes are on the crystal's structure and ground state.", "The crystal's relaxation began in space group R-3c with 22 atoms in the primitive cell, and didn't keep that symmetry.", "Spin–orbit coupling takes the ground state's largest spin moment from 0.46 to 0.22 μB.", "The two runs' gaps are 0.33 eV with the coupling and 0.17 eV without it. The gap with the coupling is given as it stands, so its difference from the ground state's own gap includes the change of PAW data. With the coupling, single spins ended up to 78° from their starting order and axis, so its changes include that.", "With spin–orbit coupling, Ir's spin density can point many ways within each atom, and r²SCAN has no unique form for that. The run with it takes the locally collinear form, which follows the spin's direction at each point. The gap and Ir's spin can depend strongly on that choice, and on the code. The projected form, which is the DFT code's default and takes only the spin along one axis, tends to give narrower gaps, and the multicollinear form wider ones. None is known to be the most accurate."]}, "run_times": {"this_property": ["HSE06 single point with band energies, 2 runs (22 atoms, 30 k-points, spin-polarised): 5.0 min (bands at 2 k-points) and 8.9 min (bands at 5 k-points) on 16 vCPUs."]}}